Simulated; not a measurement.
{"formula": "ErCuS2", "space_group": "Pnma", "property": "point defect", "of": {"defect": "interstitial Cu"}, "method": {"name": "r²SCAN supercell at one k-point, searched from several starting structures in PBEsol, corrected for its size, and set against HSE06's band edges", "program": "VASP 6.6.1, with our DFT code for the band edges and the permittivity, and pydefect 0.10.1 for the correction"}, "notes": ["Charges from +3 to −1 were calculated, in a supercell of 64 atoms whose images lie 10.0 Å apart. There, at one mean-value k-point, away from Γ, VASP relaxed eleven defect structures with PBEsol, and then, with r²SCAN, the best at each charge that the defect held. A relaxation stops, often at its first step in the second functional, once it is predicted to gain under 4 meV more in the first or 8 meV in the second, and that gain is counted. One that runs out of steps may have up to 50 meV left. The size correction (after Kumagai and Oba) uses a static permittivity of 13.3 to 16.1 by axis.", "Aligned by the mean electrostatic potential, HSE06's valence-band top lies 0.63 eV below r²SCAN's, and its conduction-band bottom 0.10 eV above r²SCAN's, whose gap is 1.93 eV with the supercell's settings. The 4f electrons of Er are held in the core, so any band edge, level or trapping that they would bring is left out. Unless it is said below, a deep level stays put while those edges move, so its depth changes by that edge's shift.", "Where Cu has a partly filled d or f shell, its levels are less sure, since r²SCAN misplaces such a shell.", "Only its likeliest places were calculated, so a lower one may have been missed. Only the nearest neighbours are listed, so longer bonds may be left out. HSE06 often makes so wide a gap too narrow, by a few tenths of an eV or, in the widest, by over 2 eV, so levels may lie further from one edge or both than is given, and one just inside the true gap may be missed. The edges' error also passes into the formation energies of charged states, and of those with a shallow or localised carrier.", "The remaining notes are on the crystal's structure and ground state.", "Er is calculated as trivalent, with its 4f electrons held in the core, so their moment and levels are left out. Its PAW file is pslibrary's, regenerated with an added f projector that was set by agreement with VASP.", "r²SCAN puts Cu's and Ag's filled d levels too high, so such a compound's gap is typically 0.6 to 1.1 eV too narrow, and can close."], "caution": "Some of these results are doubtful; see the notes after them.", "values": {"host_band_gap_eV": 2.66, "stable_charges": [1, 0], "further_charges_may_be_stable": true, "transition_levels": [{"charges": "+1/0", "above_valence_band_eV": null, "below_conduction_band_eV": null}], "formation_energy_with_fermi_level_at_valence_band_top_eV": {"+1": -0.64, "0": null}, "formation_energy_with_fermi_level_in_mid_gap_eV": 0.69, "growth_for_these_energies": {"favours_the_defect": "most", "chemical_potentials_from_elements_at_0_K_eV": {"Cu": 0.0}, "in_equilibrium_with": ["elemental Cu"]}, "opposite_growth": {"chemical_potentials_from_elements_at_0_K_eV": {"Cu": -0.27}, "in_equilibrium_with": ["solid Er₂S₃ (structure by analogy)", "solid CuS from the Materials Project"], "adds_to_formation_energy_eV": 0.27}}, "structure": {"cell": {"a": 13.278, "b": 3.911, "c": 6.214}, "sites": [["Er", "4c", 0.1341, 0.25, 0.0003], ["Cu", "4c", 0.4556, 0.25, 0.1215], ["S", "4c", 0.2956, 0.25, 0.2595], ["S", "4c", 0.4603, 0.25, 0.744]], "relaxed_in": "r²SCAN", "starting_structure": "a measured one from the Crystallography Open Database"}, "ground_state": {"method": "r²SCAN", "program": "our DFT code", "energy_above_hull_meV_per_atom": 0, "magnetic_order_without_4f_moments": "none"}, "notes_on_the_results": {"notes": ["The level (+1/0) isn't settled: at a charge of 0, the search for a trapped electron found only one that has at most a quarter of its orbital on any one atom, and whose depth this method can't give. Whatever that state's energy, the charges +1 and −1 cross 2.65 eV above the valence-band top and 0.01 eV below the conduction-band bottom, so the donor level is at least that deep. It isn't known whether the defect can turn negative.", "At a charge of +1, it has 3 S at 2.28 Å.", "These further numbers aren't settled. A state at a charge of 0 isn't counted, since a carrier might trap itself more deeply. If it is counted, then by r²SCAN's own states, at +1, 0 and −1, (+1/0) lies 0.02 eV below the conduction-band bottom, and (0/−1) lies 0.00 eV below the conduction-band bottom. At a charge of 0 the search for a trapped electron found one that is bound by 0.14 eV, but only 12% of it lies on its leading atom. The distortion that traps the electron costs 0.43 eV, so that its light would peak at 2.09 eV.", "These numbers aren't settled, and are only for information. With the Fermi level at the valence-band top, the formation energy came out at 1.97 eV or less at a charge of 0. A bound isn't a run's energy, but that of the next charge with a weakly bound carrier added.", "With the Fermi level at the valence-band top, the formation energy is 4.65 eV at a charge of −1. By these runs that charge is never stable, and in a larger cell the defect may not keep it.", "With the Fermi level less than 0.64 eV above the valence-band top its energy is below zero, so it would form until it had pushed the Fermi level back."], "on_the_method": {"known_error": "This sort of defect wasn't checked systematically, but donors' levels deeper than 0.1 eV were 0.4 eV from measured ones on average, and anion vacancies' 0.6 eV; formation energies were 0.5 eV off for Schottky and Frenkel pairs, nearly all in halides, and a like calculation of neutral oxygen vacancies was 0.8 eV off."}}, "run_times": {"this_property": ["Our DFT code, r²SCAN single point (16 atoms, 30 k-points): 10 s on 4 vCPUs (AMD EPYC).", "Our DFT code, HSE06 single point with band energies (16 atoms, 30 k-points, bands at 4 k-points): 2.3 min on 16 vCPUs (AMD EPYC).", "Our DFT code, r²SCAN single point with band energies (16 atoms, 64 k-points, bands at 4 k-points): 19 s on 4 vCPUs (AMD EPYC).", "Our DFT code, r²SCAN DFPT Γ-point phonons, permittivity and Born charges with their ground state (16 atoms, 48 k-points, 384-point k-mesh for the field's response in a reduced basis): 8.5 min on 16 vCPUs (AMD EPYC).", "pydefect, finite-size charge corrections, 15 runs: 1 to 2 s each on 4 vCPUs (AMD EPYC), summing to 29 s.", "Its runs, timed or not, include those on the perfect crystal, and any on an element, but not those behind its hull of competing phases."]}}